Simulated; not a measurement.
{"formula": "LaNiSn", "space_group": "Pnma", "property": "electric field gradients and quadrupole couplings", "method": {"name": "r²SCAN", "program": "our DFT code", "known_error": "In our tests on 74 crystals, 83 quadrupole couplings of various elements lay typically 10% from the measured ones, and within 25% four times in five, though small ones can be far off."}, "notes": ["The gradients are for atoms at rest. Vzz is the tensor's principal value of largest size. A coupling is the size of eQVzz/h, for the isotope's tabulated quadrupole moment Q (Stone, IAEA, INDC(NDS)-0833, 2021).", "Spin–orbit coupling is left out, which can move the gradients at and beside Sn. In our tests it moved some heavy elements' by next to nothing, and Bi's in Bi₂Se₃ by over half.", "The gradient at Ni is less sure than the known error says. In our repeats of gradients over 0.3 × 10²¹ V/m² that passed our other checks, our DFT code's and VASP's sizes differed by over a quarter at 17 of 48 sites of Ni and 12 of 44 of Ir, against 4% of all others."], "caution": "Some of these results are doubtful; see the notes after them.", "values": {"sites": {"La": {"Vzz_1e21_V_per_m2": 9.95, "asymmetry": 0.9, "Vzz_axis": "towards a neighbouring Sn", "isotope": "139La", "quadrupole_coupling_size_MHz": 49.6, "highest_NQR_line_MHz": 9.7}, "Ni": {"Vzz_1e21_V_per_m2": -1.72, "asymmetry": 0.72, "isotope": "61Ni", "quadrupole_coupling_size_MHz": 6.73, "highest_NQR_line_MHz": 3.64}, "Sn": {"Vzz_1e21_V_per_m2": -2.95, "asymmetry": 0.99}}}, "structure": {"cell": {"a": 7.856, "b": 4.747, "c": 7.216}, "sites": [["La", "4c", 0.0355, 0.25, 0.1859], ["Ni", "4c", 0.3293, 0.25, 0.9262], ["Sn", "4c", 0.1782, 0.25, 0.6045]], "relaxed_in": "r²SCAN", "starting_structure": "a calculated one from the Materials Project"}, "ground_state": {"method": "r²SCAN", "program": "our DFT code", "energy_above_hull_meV_per_atom": 3, "magnetic_order": "none"}, "notes_on_the_results": {"notes": ["At Ni and Sn, a coarser mesh of k-points may change the gradient by up to a quarter, or by 0.04 × 10²¹ V/m² where it is small.", "Where the asymmetry is near 1, Vzz's sign and axis say little."]}, "run_times": {"this_property": ["Our DFT code, r²SCAN single point with electric field gradients, 2 runs (12 atoms): 13 s (350 k-points) and 21 s (672 k-points) on 16 vCPUs (AMD EPYC)."]}}